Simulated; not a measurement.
{"material": "AuAl₂ on AlGaN₂(000-1)", "family": "contacts to nitride semiconductors", "design": {"semiconductor": "AlGaN2", "face": "(000-1)", "contact": "AuAl2"}, "name": "AuAl₂ on AlGaN₂(000-1)", "semiconductor": "AlGaN2", "semiconductor_face": "(000-1)", "contact": "AuAl2", "contact_structure": "fluorite type", "contact_space_group": "Fm-3m", "spin": "none, so any magnetic order is left out", "terminating_element": null, "segregated_element": null, "method": "Periodic cells of alternating semiconductor and contact, each with two interfaces and its own orientation of the contact, which takes the strain. The learned potential PET-MAD chose each cell's endings and arrangement. Our DFT code then relaxed all but the semiconductor's middle in r²SCAN (PAW, 480 eV). A barrier joins r²SCAN's Fermi level to the bulk's HSE06 band edges through the electrostatic potential in that middle, with spin–orbit coupling in the valence edge. It is the named face's, and the interface energy is the mean of that face's and the opposite one's. The interface energy is against the bulk semiconductor and the strained contact, whose strain energy is the learned potential's, at the chemical potentials given, which are in the middle of any range that is left free, and against the pure element for any added atoms. That with no reservoir has each cell at the potentials that favour it least, of those that the two crystals allow with the difference between the two mixed elements held as given. A relaxation has settled once its forces are under 0.12 eV/Å and the next step promises under 0.03 eV, or once they are under 0.35 eV/Å and two steps have gained under 0.03 eV.", "check_against_measurements": {"summary": "This method failed its comparison with measurements on such contacts. Against published electron barriers of 13 contacts on GaN and AlN, it was 1.16 eV off (root mean square), though studies of n-type and p-type layers differ by more than that among themselves. Within one study, the difference between two contacts was 1.00 eV off, which is worse than the 0.42 eV of predicting none. AlGaN₂, BN, most compounds and interface energies are unchecked. That comparison came before the search was made to favour stoichiometric faces, and a rerun of most of its cases was still worse than predicting none. The calculated gaps of GaN and AlN are 3.15 and 5.61 eV, against a measured 3.43 (Liu et al., MRS Proceedings) and 6.02 (Physical Review B 82, 075208, 2010). So these values are this method's, and aren't known to be a real contact's.", "properties": {}}, "notes": ["with one cell, the barrier is that of the arrangement found, and another search could give a different one", "across this face the ordered alloy is a stack of pure planes, and each face is tried with only three of its four endings, so which parent compound's layer the contact meets, and a surplus of up to a plane, needn't be a preference", "on this polar face the barrier is rough, as the potential's slope in the semiconductor's middle is followed in a straight line to the face", "every interface is clean and at 0 K; the search lets the outer 3 to 4 Å of each crystal mix, which for a reactive metal can take up most or all of the contact, as that may be only 11 Å thick", "the search is short and can miss the lowest arrangement, and the barriers have no image lowering or band bending", "the k-mesh is shifted to leave out the zone's centre, so states at a band's very edge aren't sampled; a negative barrier means that the Fermi level lies in the band, and its size is rough", "VASP supplied the band edges' small steps from the k-mesh to the true extrema, and the spin–orbit shift", "the two mixed elements' chemical potentials differ as the energies of formation of AlN and GaN do, or as nearly as the contact allows", "in choosing the cells, any more or less N than a stoichiometric face has was priced at whichever end of the semiconductor's range of chemical potentials favours it least", "AlGaN₂ is an ordered crystal, which stands for the alloy with equal parts", "the search could add or remove outer atoms, so the element that meets the contact needn't be the one that usually ends this face"], "electron_barrier_eV": 2.32, "hole_barrier_eV": 1.86, "hse06_band_gap_eV": 4.18, "interface_energy_J_per_m2": 1.13, "interface_energy_with_no_reservoir_J_per_m2": 1.13, "values_are": "means over the cells", "cells_without_a_result": 0, "barrier_standard_error_eV": 0.27, "barrier_standard_error_is": "from the 0.27 eV by which such a contact's cells usually scatter", "chemical_potentials_against_the_elements_eV": {"Al": -0.73, "Ga": 0.0, "N": -1.91, "Au": 0.0}, "cells": [{"contact_face": "(111)", "contact_strains_percent": [-2.1, -2.1], "area_angstrom2": 60.0, "formula": "Al63Au19Ga28N63", "electron_barrier_eV": 2.32, "hole_barrier_eV": 1.86, "interface_energy_J_per_m2": 1.13, "rough_electron_barrier_at_the_opposite_face_eV": 1.49, "k_mesh": [4, 4, 1], "largest_force_eV_per_angstrom": 0.116, "relaxation_settled": true, "thickest_mixed_layer_angstrom": 0.0, "contact_atoms": 47, "contact_atoms_over_3.6_angstrom_from_the_semiconductors": 32, "structure_from_the_learned_potential": {"lattice_angstrom": [[6.291, 5.448, 0.0], [-7.864, 2.724, 0.0], [0.685, 0.588, 37.381]], "species": ["Al", "Al", "Al", "Al", "Al", "Al", "Al", "Al", "Au", "Au", "Au", "Au", "Au", "Au", "Al", "Al", "Al", "Al", "Al", "Al", "Al", "N", "N", "N", "N", "N", "N", "N", "Ga", "Ga", "Ga", "Ga", "Ga", "Ga", "Ga", "N", "N", "N", "N", "N", "N", "N", "Al", "Al", "Al", "Al", "Al", "Al", "Al", "N", "N", "N", "N", "N", "N", "N", "Ga", "Ga", "Ga", "Ga", "Ga", "Ga", "Ga", "N", "N", "N", "N", "N", "N", "N", "Al", "Al", "Al", "Al", "Al", "Al", "Al", "N", "N", "N", "N", "N", "N", "N", "Ga", "Ga", "Ga", "Ga", "Ga", "Ga", "Ga", "N", "N", "N", "N", "N", "N", "N", "Al", "Al", "Al", "Al", "Al", "Al", "Al", "N", "N", "N", "N", "N", "N", "N", "Ga", "Ga", "Ga", "Ga", "Ga", "Ga", "Ga", "N", "N", "N", "N", "N", "N", "N", "Al", "Al", "Al", "Al", "Al", "Al", "Al", "N", "N", "N", "N", "N", "N", "N", "Al", "Al", "Au", "Al", "Al", "Au", "Au", "Au", "Au", "Al", "Al", "Al", "Al", "Al", "Al", "Al", "Al", "Au", "Au", "Au", "Au", "Al", "Al", "Al", "Al", "Al", "Al", "Al", "Al", "Au", "Au", "Au", "Au"], "cartesian_positions_angstrom": [[0.734, 6.729, -15.612], [-2.403, 4.003, -15.612], [4.682, 5.34, -15.586], [1.529, 2.625, -15.378], [-1.137, 2.133, -13.869], [-4.585, 3.357, -13.909], [2.397, 5.196, -13.862], [-1.612, 6.268, -13.866], [0.694, 6.776, -12.887], [4.679, 5.315, -12.871], [-2.386, 4.044, -12.879], [3.168, 2.93, -12.743], [0.931, 1.09, -12.777], [0.428, 3.968, -12.734], [0.026, 5.465, -10.515], [-3.148, 5.418, -10.526], [6.26, 5.453, -10.523], [3.215, 5.437, -10.5], [-1.593, 2.78, -10.49], [1.575, 2.719, -10.455], [-4.752, 2.673, -10.502], [-1.576, 6.349, -9.969], [1.623, 6.322, -9.917], [-1.563, 0.964, -9.909], [-3.194, 3.609, -9.909], [3.154, 3.63, -9.898], [-0.001, 3.639, -9.903], [-6.296, 3.617, -9.912], [-1.574, 6.353, -7.947], [-1.57, 0.924, -7.912], [1.59, 6.346, -7.914], [-3.161, 3.625, -7.911], [3.152, 3.632, -7.902], [-0.002, 3.635, -7.901], [-6.292, 3.623, -7.907], [0.001, 5.455, -7.298], [-4.725, 2.713, -7.28], [6.286, 5.441, -7.297], [-3.139, 5.444, -7.293], [1.573, 2.72, -7.287], [3.158, 5.446, -7.279], [-1.577, 2.734, -7.279], [-4.719, 2.72, -5.368], [-3.141, 5.447, -5.375], [-1.573, 2.726, -5.367], [0.0, 5.451, -5.377], [-0.001, -0.004, -5.377], [1.574, 2.722, -5.37], [3.15, 5.447, -5.367], [-6.293, 3.629, -4.823], [3.148, 3.629, -4.823], [-3.147, 3.631, -4.821], [-1.572, 6.354, -4.823], [-1.57, 0.908, -4.821], [0.001, 3.634, -4.824], [1.573, 6.352, -4.821], [-6.291, 3.632, -2.846], [3.145, 3.632, -2.846], [-3.145, 3.632, -2.846], [-1.573, 6.356, -2.846], [-1.573, 0.908, -2.846], [0.0, 3.632, -2.846], [1.573, 6.356, -2.846], [-4.718, 2.724, -2.178], [-3.145, 5.448, -2.178], [-1.573, 2.724, -2.178], [0.0, 5.448, -2.178], [0.0, 0.0, -2.178], [1.573, 2.724, -2.178], [3.145, 5.448, -2.178], [-4.718, 2.724, -0.286], [-3.145, 5.448, -0.286], [-1.573, 2.724, -0.286], [0.0, 5.448, -0.286], [0.0, 0.0, -0.286], [1.573, 2.724, -0.286], [3.145, 5.448, -0.286], [-6.291, 3.632, 0.286], [3.145, 3.632, 0.286], [-3.145, 3.632, 0.286], [-1.573, 6.356, 0.286], [-1.573, 0.908, 0.286], [0.0, 3.632, 0.286], [1.573, 6.356, 0.286], [-6.291, 3.632, 2.252], [3.145, 3.632, 2.252], [-3.145, 3.632, 2.252], [-1.573, 6.356, 2.252], [-1.573, 0.908, 2.252], [0.0, 3.632, 2.252], [1.573, 6.356, 2.252], [-4.718, 2.724, 2.919], [-3.145, 5.448, 2.919], [-1.573, 2.724, 2.919], [0.0, 5.448, 2.919], [0.0, 0.0, 2.919], [1.573, 2.724, 2.919], [3.145, 5.448, 2.919], [-4.719, 2.728, 4.811], [-3.144, 5.445, 4.806], [-1.573, 2.732, 4.808], [-0.008, 5.447, 4.802], [0.006, 0.001, 4.816], [1.573, 2.719, 4.813], [3.148, 5.45, 4.815], [-6.285, 3.629, 5.405], [3.15, 3.622, 5.376], [-3.148, 3.636, 5.408], [-1.578, 6.348, 5.403], [-1.565, 0.921, 5.371], [-0.001, 3.636, 5.395], [1.557, 6.356, 5.372], [1.545, 6.352, 7.317], [-1.586, 6.344, 7.366], [-0.004, 3.642, 7.35], [-3.15, 3.641, 7.376], [-1.543, 0.943, 7.322], [-6.278, 3.619, 7.377], [3.151, 3.614, 7.323], [3.151, 5.456, 7.865], [-1.577, 8.158, 7.989], [1.57, 2.737, 8.008], [-4.697, 2.687, 8.046], [-1.574, 2.758, 8.044], [-3.159, 5.454, 8.098], [-0.009, 5.444, 8.073], [3.253, 5.508, 9.683], [-0.034, 0.045, 9.888], [1.591, 2.72, 9.891], [-4.717, 2.632, 9.948], [-1.608, 2.702, 9.949], [-3.185, 5.509, 10.009], [-0.003, 5.417, 9.966], [-6.27, 3.615, 10.3], [-1.584, 0.921, 10.375], [3.095, 3.77, 10.485], [1.651, 6.194, 10.542], [-0.008, 3.587, 10.61], [-3.207, 3.65, 10.592], [-1.55, 6.389, 10.593], [2.297, 4.889, 11.856], [-3.575, 3.706, 12.434], [-6.314, 3.629, 12.454], [-0.099, 3.13, 12.467], [-1.34, 6.684, 12.448], [2.119, 3.367, 13.856], [-0.938, 0.518, 13.789], [-1.712, 4.602, 13.861], [-4.728, 1.805, 13.871], [-3.342, 6.418, 14.655], [-2.432, 2.322, 14.767], [0.58, 5.12, 14.787], [-6.378, 3.73, 14.869], [-1.73, 4.595, 16.449], [2.215, 3.255, 16.444], [-4.819, 1.816, 16.459], [-0.962, 0.495, 16.394], [-2.49, 2.312, 17.39], [-6.438, 3.648, 17.355], [0.639, 5.027, 17.407], [-3.291, 6.421, 17.335], [-0.942, 6.838, 18.298], [3.002, 5.49, 18.318], [-4.071, 4.149, 18.278], [-0.135, 2.759, 18.312], [-2.501, 2.308, 19.995], [-6.435, 3.677, 19.971], [0.65, 5.022, 20.006], [-3.299, 6.407, 19.964], [2.998, 5.472, 20.95], [-0.93, 6.85, 20.914], [-0.128, 2.758, 20.944], [-4.086, 4.145, 20.901]]}, "structure_relaxed_in_r2scan": {"lattice_angstrom": [[6.291, 5.448, 0.0], [-7.864, 2.724, 0.0], [0.683, 0.606, 37.475]], "species": ["Al", "Al", "Al", "Al", "Al", "Al", "Al", "Al", "Au", "Au", "Au", "Au", "Au", "Au", "Al", "Al", "Al", "Al", "Al", "Al", "Al", "N", "N", "N", "N", "N", "N", "N", "Ga", "Ga", "Ga", "Ga", "Ga", "Ga", "Ga", "N", "N", "N", "N", "N", "N", "N", "Al", "Al", "Al", "Al", "Al", "Al", "Al", "N", "N", "N", "N", "N", "N", "N", "Ga", "Ga", "Ga", "Ga", "Ga", "Ga", "Ga", "N", "N", "N", "N", "N", "N", "N", "Al", "Al", "Al", "Al", "Al", "Al", "Al", "N", "N", "N", "N", "N", "N", "N", "Ga", "Ga", "Ga", "Ga", "Ga", "Ga", "Ga", "N", "N", "N", "N", "N", "N", "N", "Al", "Al", "Al", "Al", "Al", "Al", "Al", "N", "N", "N", "N", "N", "N", "N", "Ga", "Ga", "Ga", "Ga", "Ga", "Ga", "Ga", "N", "N", "N", "N", "N", "N", "N", "Al", "Al", "Al", "Al", "Al", "Al", "Al", "N", "N", "N", "N", "N", "N", "N", "Al", "Al", "Au", "Al", "Al", "Au", "Au", "Au", "Au", "Al", "Al", "Al", "Al", "Al", "Al", "Al", "Al", "Au", "Au", "Au", "Au", "Al", "Al", "Al", "Al", "Al", "Al", "Al", "Al", "Au", "Au", "Au", "Au"], "cartesian_positions_angstrom": [[0.707, 6.722, -15.64], [-2.446, 4.002, -15.668], [4.653, 5.332, -15.618], [1.507, 2.597, -15.451], [-1.207, 2.121, -13.936], [-4.654, 3.376, -14.014], [2.333, 5.198, -13.915], [-1.639, 6.299, -13.992], [0.648, 6.811, -12.916], [4.606, 5.271, -12.914], [-2.439, 4.087, -12.97], [3.073, 2.914, -12.798], [0.844, 1.116, -12.801], [0.352, 3.979, -12.732], [0.051, 5.49, -10.544], [-3.153, 5.414, -10.568], [6.264, 5.463, -10.553], [3.252, 5.426, -10.515], [-1.584, 2.808, -10.49], [1.575, 2.726, -10.447], [-4.771, 2.645, -10.511], [-1.575, 6.353, -9.969], [1.656, 6.306, -9.889], [-1.545, 0.986, -9.897], [-3.207, 3.606, -9.913], [3.163, 3.625, -9.882], [0.003, 3.658, -9.877], [-6.29, 3.62, -9.895], [-1.57, 6.354, -7.981], [-1.561, 0.93, -7.935], [1.605, 6.339, -7.932], [-3.161, 3.624, -7.942], [3.159, 3.629, -7.924], [0.003, 3.643, -7.915], [-6.289, 3.624, -7.928], [0.006, 5.463, -7.283], [-4.719, 2.711, -7.268], [6.29, 5.44, -7.286], [-3.13, 5.441, -7.284], [1.578, 2.721, -7.27], [3.172, 5.444, -7.262], [-1.576, 2.739, -7.266], [-4.716, 2.72, -5.376], [-3.137, 5.446, -5.385], [-1.572, 2.728, -5.375], [0.002, 5.454, -5.385], [0.001, -0.004, -5.387], [1.576, 2.723, -5.376], [3.155, 5.446, -5.373], [-6.29, 3.629, -4.809], [3.152, 3.629, -4.808], [-3.145, 3.632, -4.806], [-1.57, 6.356, -4.808], [-1.566, 0.91, -4.806], [0.003, 3.636, -4.809], [1.578, 6.353, -4.806], [-6.291, 3.632, -2.846], [3.145, 3.632, -2.846], [-3.145, 3.632, -2.846], [-1.573, 6.356, -2.846], [-1.573, 0.908, -2.846], [0.0, 3.632, -2.846], [1.573, 6.356, -2.846], [-4.718, 2.724, -2.178], [-3.145, 5.448, -2.178], [-1.573, 2.724, -2.178], [0.0, 5.448, -2.178], [0.0, 0.0, -2.178], [1.573, 2.724, -2.178], [3.145, 5.448, -2.178], [-4.718, 2.724, -0.286], [-3.145, 5.448, -0.286], [-1.573, 2.724, -0.286], [0.0, 5.448, -0.286], [0.0, 0.0, -0.286], [1.573, 2.724, -0.286], [3.145, 5.448, -0.286], [-6.291, 3.632, 0.286], [3.145, 3.632, 0.286], [-3.145, 3.632, 0.286], [-1.573, 6.356, 0.286], [-1.573, 0.908, 0.286], [0.0, 3.632, 0.286], [1.573, 6.356, 0.286], [-6.291, 3.632, 2.252], [3.145, 3.632, 2.252], [-3.145, 3.632, 2.252], [-1.573, 6.356, 2.252], [-1.573, 0.908, 2.252], [0.0, 3.632, 2.252], [1.573, 6.356, 2.252], [-4.718, 2.724, 2.919], [-3.145, 5.448, 2.919], [-1.573, 2.724, 2.919], [0.0, 5.448, 2.919], [0.0, 0.0, 2.919], [1.573, 2.724, 2.919], [3.145, 5.448, 2.919], [-4.718, 2.727, 4.817], [-3.143, 5.442, 4.811], [-1.572, 2.731, 4.815], [-0.006, 5.448, 4.809], [0.007, -0.001, 4.823], [1.574, 2.718, 4.819], [3.15, 5.45, 4.824], [-6.283, 3.629, 5.396], [3.152, 3.621, 5.368], [-3.147, 3.634, 5.399], [-1.577, 6.347, 5.393], [-1.561, 0.921, 5.363], [0.003, 3.637, 5.382], [1.56, 6.357, 5.365], [1.548, 6.351, 7.32], [-1.586, 6.342, 7.367], [0.001, 3.644, 7.347], [-3.149, 3.64, 7.378], [-1.538, 0.943, 7.326], [-6.273, 3.614, 7.381], [3.156, 3.612, 7.326], [3.155, 5.455, 7.845], [-1.57, 8.156, 7.977], [1.573, 2.733, 7.986], [-4.694, 2.685, 8.035], [-1.568, 2.76, 8.017], [-3.156, 5.451, 8.084], [-0.009, 5.445, 8.05], [3.256, 5.506, 9.675], [-0.026, 0.048, 9.893], [1.598, 2.71, 9.88], [-4.721, 2.626, 9.954], [-1.599, 2.703, 9.932], [-3.186, 5.5, 10.013], [-0.007, 5.419, 9.954], [-6.264, 3.614, 10.298], [-1.581, 0.926, 10.334], [3.098, 3.767, 10.452], [1.65, 6.184, 10.507], [0.005, 3.59, 10.577], [-3.194, 3.635, 10.57], [-1.553, 6.39, 10.578], [2.258, 4.852, 11.818], [-3.506, 3.589, 12.421], [-6.331, 3.655, 12.483], [-0.058, 3.137, 12.436], [-1.377, 6.673, 12.443], [2.14, 3.431, 13.879], [-0.871, 0.457, 13.886], [-1.66, 4.562, 13.884], [-4.716, 1.876, 13.934], [-3.324, 6.381, 14.76], [-2.405, 2.282, 14.834], [0.611, 5.174, 14.864], [-6.339, 3.764, 14.908], [-1.745, 4.59, 16.479], [2.213, 3.287, 16.474], [-4.852, 1.853, 16.515], [-0.976, 0.492, 16.484], [-2.533, 2.312, 17.47], [-6.48, 3.694, 17.393], [0.608, 5.052, 17.465], [-3.314, 6.42, 17.4], [-0.971, 6.865, 18.309], [2.972, 5.481, 18.361], [-4.11, 4.165, 18.297], [-0.17, 2.785, 18.36], [-2.512, 2.311, 20.062], [-6.469, 3.707, 20.021], [0.634, 5.028, 20.07], [-3.321, 6.419, 20.021], [2.969, 5.473, 20.998], [-0.953, 6.866, 20.92], [-0.149, 2.777, 20.987], [-4.116, 4.152, 20.892]]}}], "run_times": ["structure search with the learned potential PET-MAD, 2 runs (173 to 175 atoms): 633 to 815 s each on 16 vCPUs (AMD EPYC, Intel Xeon).", "r²SCAN relaxation in our DFT code (173 atoms): 233 s on 16 vCPUs (Intel Xeon).", "r²SCAN single point in our DFT code (173 atoms): 631 s on 16 vCPUs (AMD EPYC)."]}